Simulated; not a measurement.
{"formula": "Sr12Au6N", "space_group": "R-3", "property": "Mössbauer parameters", "of": {"nucleus": "197Au"}, "method": {"name": "r²SCAN", "program": "dft", "known_error": "Those of linear gold(I) were 11 to 38% too small, and those of square-planar gold(III) up to 1.9 mm/s off, most of all where the measured one is near zero."}, "notes": ["Spin–orbit coupling is left out, which can move the gradients at and beside Au. In our tests it moved some heavy elements' by next to nothing, and Bi's in Bi₂Se₃ by over half.", "The line was fitted to shifts from −1.47 to +2.45 mm/s, so one outside that range may be further off."], "values": {"sites": {"Au": {"isomer_shift_mm_per_s": null, "quadrupole_splitting_mm_per_s": 1.64, "Vzz_1e21_V_per_m2": 14.0, "asymmetry": 0.8, "Vzz_axis": "towards a neighbouring Sr"}}}, "structure": {"cell": {"a": 13.507, "c": 12.724}, "sites": [["Sr", "18f", 0.0303, 0.2188, 0.3956], ["Sr", "18f", 0.0434, 0.1835, 0.8873], ["Au", "18f", 0.053, 0.2728, 0.6487], ["N", "3a", 0, 0, 0]], "relaxed_in": "r²SCAN", "starting_structure": "a calculated one from the Alexandria database"}, "ground_state": {"method": "r²SCAN", "program": "dft", "energy_above_hull_meV_per_atom": 39, "magnetic_order": "none"}, "notes_on_the_results": {"notes": ["The parameters are for atoms at rest. Velocities are for the γ ray of 77.3 keV. The splitting has the sign of eQVzz, for the ground level's tabulated quadrupole moment Q of +547 mb (Stone, IAEA, INDC(NDS)-0833, 2021).", "At Au the isomer shift comes out as +7.91 mm/s.", "By Löwdin's projections in the DFT code, Au's d orbitals hold 9.69 electrons, and dxy + dx²−y² − (dxz + dyz)/2 − dz² is +0.01, with z along the axis of Vzz. These counts move charge from anions to cations, so they compare only between sites with like neighbours, and to about 0.03 electron. A positive imbalance makes Vzz more positive, but uneven p orbitals, which aren't counted, often outweigh it.", "The isomer shift is against a source in Pt, from the density at the nucleus by a straight line that is fitted to the measured shifts of 12 sites. It misses those by nearly a fifth of their range, so the shift isn't given as a value."]}, "run_times": {"this_property": ["r²SCAN single point with electric field gradients (19 atoms, 7×7×7 k-mesh): 49 s on 16 vCPUs (Intel Xeon).", "r²SCAN single point with electric field gradients on a coarser k-mesh as a check (19 atoms, 160 k-points): 54 s on 4 vCPUs (Intel Xeon).", "r²SCAN single point (19 atoms, 160 k-points): 33 s on 16 vCPUs (Intel Xeon).", "Together these used 25 vCPU-minutes."]}}